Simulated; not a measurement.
{"formula": "CaAuSb", "space_group": "P6_3/mmc", "property": "Seebeck coefficient against doping and temperature", "of": {"carriers": "holes"}, "method": {"name": "Boltzmann equation at a constant relaxation time, on r²SCAN's bands with spin–orbit coupling", "program": "The DFT code and BoltzTraP2 26.3.1", "known_error": "In our tests on six undoped semimetals at 300 K, it had the wrong sign in four, and missed the measured coefficients by 9 to 177 μV/K. In later tests with the DFT code on ScAs and WSi₂, whose bands overlap by over 1 eV, it had the right signs, and missed their small coefficients by up to 7 μV/K. Our only test on a doped crystal whose bands overlap by over 0.1 eV in r²SCAN was Cu₃SbSe₄, which is really a semiconductor, and there it missed measured coefficients by up to 340 μV/K. Our checks add no k-points between the lines that a note describes, so a value can occasionally be off by several times what they show, above all where many bands cross near an edge, as in a supercell. The valence and conduction bands come so close near the Fermi level that the interpolation may not follow them, which our checks wouldn't show. That can put the mean conductivities about 10% off, the first set's mean coefficients about 10% or 10 μV/K, whichever is more, and the other values perhaps further."}, "notes": ["Each mass is that of one parabolic band with as many holes and the same conductivity or Seebeck coefficient. Those are of the holes alone, and count the undoped crystal's own among them.", "The values without an axis are for grains of all orientations side by side.", "While one sign of carrier conducts, the coefficient depends on how the relaxation time changes with energy, and not on its length. The second set of values has scattering in proportion to the density of states, which in doped crystals missed measurements by more, nearly always falling short, and sometimes had the wrong sign. Among undoped semimetals it had the measured sign in CoSi, NbP, NbAs, TaAs and ScAs, but on r²SCAN's bands not in Fe₂VAl.", "Doping only moves the Fermi level in the static crystal's bands, which is crude at 10²¹ per cm³. Phonon drag and polarons are left out, and whether the crystal can be so doped or so heated isn't calculated.", "The remaining notes are on the crystal's structure and ground state.", "A real form can lie above another if it is made at high pressure or temperature. DFT can also misrank two forms, as r²SCAN puts rutile above anatase, and hcp Co above bcc."], "caution": "Some of these results are doubtful; see the notes after them.", "structure": {"cell": {"a": 4.651, "c": 8.211}, "sites": [["Ca", "2a", 0, 0, 0], ["Au", "2c", "1/3", "2/3", 0.25], ["Sb", "2d", "1/3", "2/3", 0.75]], "relaxed_in": "r²SCAN", "starting_structure": "a measured one from the Crystallography Open Database"}, "values": {"net_doping_per_cm3": [1e+18, 1e+19, 1e+20, 1e+21], "seebeck_coefficient_microvolt_per_K": {"300 K": [29, 30, 15, 15], "600 K": [5, 8, 19, 28], "900 K": [-14, -11, 10, 41]}, "seebeck_coefficient_with_scattering_by_density_of_states_microvolt_per_K": {"300 K": [19, 21, 6, 1], "600 K": [31, 29, 11, -1], "900 K": [31, 30, 19, 0]}, "seebeck_coefficient_by_axis_microvolt_per_K": {"a": {"300 K": [29, 30, 14, 15], "600 K": [5, 8, 18, 29], "900 K": [-11, -9, 11, 42]}, "c": {"300 K": [20, 23, 30, 6], "600 K": [null, null, 38, 10], "900 K": [null, null, null, 15]}}, "conductivity_over_relaxation_time_1e18_per_ohm_m_s": {"300 K": [24, 25, 34, 83], "600 K": [29, 29, 33, 83], "900 K": [34, 34, 35, 82]}, "conductivity_over_relaxation_time_by_axis_1e18_per_ohm_m_s": {"a": {"300 K": [34, 36, 49, 120], "600 K": [41, 41, 46, 120], "900 K": [48, 48, 49, 120]}, "c": {"300 K": [3.2, 3.3, 4.7, 9.8], "600 K": [4.0, 4.0, 4.9, 9.8], "900 K": [5.6, 5.5, 5.7, 9.7]}}, "undoped_seebeck_coefficient_microvolt_per_K": {"300 K": 28, "600 K": 5, "900 K": -14}, "undoped_seebeck_coefficient_with_scattering_by_density_of_states_microvolt_per_K": {"300 K": 19, "600 K": 31, "900 K": 32}, "undoped_seebeck_coefficient_by_axis_microvolt_per_K": {"a": {"300 K": 29, "600 K": 5, "900 K": -11}, "c": {"300 K": 19, "600 K": null, "900 K": null}}, "undoped_conductivity_over_relaxation_time_1e18_per_ohm_m_s": {"300 K": 24, "600 K": 28, "900 K": 34}, "undoped_conductivity_over_relaxation_time_by_axis_1e18_per_ohm_m_s": {"a": {"300 K": 34, "600 K": 41, "900 K": 48}, "c": {"300 K": 3.2, "600 K": 4.0, "900 K": 5.6}}, "undoped_carriers_of_each_sign_per_cm3": {"300 K": 3.3e+19, "600 K": 5.7e+19, "900 K": 9.9e+19}, "fermi_level_below_the_valence_band_top_eV": {"300 K": [0.05, 0.06, 0.14, 0.66], "600 K": [0.07, 0.07, 0.14, 0.65], "900 K": [0.1, 0.1, 0.16, 0.64]}, "conductivity_mass_in_electron_masses": {"300 K": [0.072, 0.074, 0.1, 0.34], "600 K": [0.098, 0.099, 0.12, 0.34], "900 K": [0.14, 0.14, 0.16, 0.34]}, "seebeck_mass_in_electron_masses": {"300 K": [0.4, 0.39, 0.23, 0.49], "600 K": [0.31, 0.31, 0.24, 0.46], "900 K": [0.28, 0.28, 0.26, 0.46]}, "highest_power_factor_over_relaxation_time_1e10_W_per_m_K2_s": {"300 K": 4.0, "600 K": 6.4, "900 K": 14}, "doping_at_that_power_factor_per_cm3": {"300 K": 4e+20, "600 K": 1e+21, "900 K": 1e+21}, "seebeck_coefficient_at_that_power_factor_microvolt_per_K": {"300 K": 31, "600 K": 28, "900 K": 41}, "overlap_of_these_bands_eV": 0.25}, "ground_state": {"method": "r²SCAN", "program": "dft", "energy_above_hull_meV_per_atom": 6, "magnetic_order": "none"}, "notes_on_the_results": {"notes": ["The undoped crystal's own electrons and holes change the coefficient by 10 μV/K or more up to 10²⁰ per cm³ at 300 K, up to 10²⁰ at 600 K and up to 10²⁰ at 900 K, and the second set's often at heavier doping and lower temperature too. Those values, of which some even have their sign reversed, hang on the overlap, and on giving electrons and holes the same relaxation time. r²SCAN can close a real gap.", "The bands have an overlap of 0.25 eV, against an overlap of 0.38 eV without spin–orbit coupling. A narrow gap or an overlap can change much with the method, and these results with it.", "Within 0.3 eV of their top, the valence bands have maxima at a point near k = (0.03, 0.03, 0.1) (6 valleys), at a point near k = (0, 0, 0.06) (2 valleys, 0.04 eV lower) and at A (one valley, shared by 2 bands, 0.27 eV lower). Here k is in the reciprocal axes of the conventional cell. Valleys with a barrier of under 15 meV between them count as one. Where two bands cross, the interpolation can make the crossing look like a valley.", "The sums count the calculated bands' states within 1.2 eV of the band edges, with BoltzTraP2's limit on the Fermi function's argument (fd._FD_XMAX) set to 60. For the second set, our script finds the mean squared velocity at each energy in bins of 0.005 meV, on up to eight randomly shifted k-meshes.", "BoltzTraP2 interpolated the bands from 585 k-points that symmetry leaves distinct, and misses further points near the edges by about 11 meV. The crystal's lattice planes lie up to 8.2 Å apart, so each k-point near a band edge was put on a line of 20 across the zone, at right angles to those planes. As a check, the sums were repeated with lines of half as many, and with a Fourier series that is smoother from one line to the next, and on a coarser mesh of the interpolated bands, each time with other random shifts. That changes the given tables of Seebeck coefficients and conductivities by 3% or less, with a coefficient's size taken as at least 86 μV/K and at most 500. Any that it changes by over 5%, or doesn't give, is null, as is an axis's coefficient wherever its conductivity is. So is any mass or power factor that rests on one, or itself changes by over 10%, or whose best doping isn't settled.", "If the real crystal has a gap, even HSE06 may leave it too narrow or closed, since the structure was relaxed without one, which can move the bonds that set it.", "The undoped values hang on the overlap, and the coefficient above all on the assumption that electrons and holes have the same relaxation time. At 900 K the two sets disagree even in its sign, so the bands alone don't settle it.", "The highest power factor is sought among the dopings of 10¹⁷ to 10²¹ per cm³ that give the coefficient the carriers' own sign, and leave the Fermi level within 0.5 eV of the overlap. At 600 and 900 K it is still rising at one of those limits. At 300, 600 and 900 K its coefficient is under 100 μV/K in size, so the carriers' own conduction of heat would leave a poor thermoelectric.", "The remaining notes are on the crystal's structure and ground state.", "Its volume ends 7% larger than in the measured structure from which it began, which is beyond the usual error.", "The crystal lies 6 meV per atom above another structure of this formula, one from OQMD in space group P6_3mc."]}, "run_times": {"this_property": ["r²SCAN+SOC single point with band energies, 4 runs (6 atoms, 405 k-points): from 14 s (bands at 30 k-points) to 37 s (bands at 162 k-points) on 16 vCPUs (AMD EPYC), summing to 89 s.", "r²SCAN+SOC single point with band energies (6 atoms, 405 k-points, bands at 229 k-points): 4.6 min on 4 vCPUs (Intel Xeon).", "BoltzTraP2, band interpolation and Boltzmann transport, 4 runs (6 atoms, 6 bands): from 29 s to 63 s (both of those: 585 irreducible k-points) on 4 vCPUs (AMD EPYC), summing to 2.9 min.", "BoltzTraP2, band interpolation and search for valleys (6 atoms, 6 bands, 362 irreducible k-points): 19 s on 4 vCPUs (Intel Xeon).", "Together these used 55 vCPU-minutes."]}}